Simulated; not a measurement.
{"formula": "Ag3UI2Br6", "space_group": "C2/m", "property": "magnetic ground state among collinear orders", "method": {"name": "r²SCAN+U (U = 1 eV on uranium)", "program": "dft", "known_error": "On oxides and halides of Ce and uranium we have tested it on only two measured magnets, which are too few to give its error."}, "notes": ["The moments are spins alone, and a site's is that within a sphere whose radius is about 0.4 of its atom's shortest bond.", "A label such as Br1 counts that element's sites, in the structure's order.", "The values with spin–orbit coupling rest on a further run, with no atom moved and the spins started along c. All the others leave it out. A small change in an actinide's spin doesn't show that the coupling matters little.", "The moments on uranium are the spins alone, without the orbital moment, which opposes the spin and is usually as large or larger. The real moments on uranium, and their order, may be quite different, or they may vanish.", "In our tests on UO₂, CeO₂ and CeF₃, the gap in r²SCAN+U was about 1 to 3 eV too narrow (against the measured gaps in Chen and Kaltsoyannis, J. Phys. Chem. C 126, 11426, 2022; Lukens et al., Chemical Science, 2023; and Itoh et al., Journal of Luminescence, 2009)."], "caution": "Some of these results are doubtful; see the notes after them.", "structure": {"cell": {"a": 15.022, "b": 8.268, "c": 6.571, "beta": 99.44}, "sites": [["Ag", "2a", 0, 0, 0], ["Ag", "4f", 0.25, 0.25, 0.5], ["U", "2d", 0, 0.5, 0.5], ["I", "4i", 0.1699, 0, 0.243], ["Br", "4i", 0.368, 0, 0.7388], ["Br", "8j", 0.0855, 0.265, 0.7436]], "relaxed_in": "r²SCAN+U (U = 1 eV on uranium)", "starting_structure": "a calculated one from the Alexandria database"}, "values": {"magnetic_order": "antiferromagnetic", "kind_of_order_is_decided_in_this_method": false, "net_moment_μB_per_formula_unit": 0.0, "site_moments_μB": {"U": [1.33, -1.33], "Br1": [0.05, -0.05], "Br2": [0.06, -0.06]}, "with_spin_orbit": {"sizes_of_spin_moments_μB": {"U": 1.2}}, "without_it_on_the_same_k_points": {"sizes_of_spin_moments_μB": {"U": 1.33}}, "list_of_orders": [{"order": "spins opposed in all of the U–U pairs at 6.57 Å, none at 8.27 Å and none at 8.57 Å", "energy_meV_per_magnetic_atom": -0.4}, {"order": "the ground state's order (spins opposed in none of the U–U pairs at 6.57 Å, none at 8.27 Å and all at 8.57 Å)", "energy_meV_per_magnetic_atom": -0.4}, {"order": "spins opposed in none of the U–U pairs at 6.57 Å, all at 8.27 Å and half at 8.57 Å", "energy_meV_per_magnetic_atom": -0.2}, {"order": "spins opposed in all of the U–U pairs at 6.57 Å, none at 8.27 Å and all at 8.57 Å", "energy_meV_per_magnetic_atom": 0.0}, {"order": "parallel spins", "energy_meV_per_magnetic_atom": 0}]}, "ground_state": {"method": "r²SCAN+U", "program": "dft", "energy_above_hull_meV_per_atom": 31}, "notes_on_the_results": {"notes": ["By their coarse meshes of k-points, the list's energies can be several meV off.", "The lowest orders that were compared lie within 1 meV per magnetic atom of each other, so in this method the crystal would order only below about 10 K, if at all, unless other pairs of spins couple more strongly.", "The magnetic order is undecided, since the lowest states are too close to rank with confidence. One of them has a net moment of 1.0 μB per formula unit, and the values are for another. Spins are parallel out to 8.27 Å, and opposed in all of the U–U pairs at 8.57 Å and in all at 10.02 Å. The spins form alternating (100) layers, 7.4 Å apart. With its spins parallel, the net moment is 1.00 μB per formula unit, which counts the spin outside the spheres too.", "This is the lowest state found from 11 collinear starts. The list's distances and energies, per U, are from rougher runs with fewer k-points, on the structure relaxed from parallel spins. With the full k-points, and relaxed only where that promised a gain, this state lies 0.4 meV per U below parallel spins. Relaxing this order promised next to no gain, so its structure is the one to which the parallel start relaxed. In the rougher runs, an opposed order at −0.2 meV per U has a gap in r²SCAN+U that is 0.05 eV wider than parallel spins'. The list leaves out further states, from 0.0 up.", "The electrons with a U may settle in several states, and this is the lowest that a search found in this cell.", "The ground state's band edges weren't searched for again with spin–orbit coupling, so its gap with that may be too wide."]}}